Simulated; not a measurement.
{"formula": "Li2PbSiSe2S2", "space_group": "C2", "property": "orbital make-up of the electronic states", "method": {"name": "r²SCAN, with Löwdin's projections of the states", "program": "our DFT code", "known_error": "In our tests on 61 crystals, our DFT code and VASP agreed within 0.05 eV on a centre and 1 point on a share nine times in ten, but another choice of orbitals often changes a share by 10 to 60% of itself, and typically moves a centre by 0.1 eV, or by 0.3 for an early metal's d and 0.7 for a metal's p."}, "notes": ["Our DFT code projects the states on free atoms' orbitals, made orthogonal by Löwdin's method, and our own script averages over energy, so counts and shares are approximate.", "A shell's centre is the mean energy of the middle 80% of its filled states, over all its element's atoms, and its marks are the means around their 10% and 90% points. Its count includes its share of the bonds, so a formally empty shell has one too.", "Energies are from the valence-band top, and states are counted down to −17 eV. A shell may have gaps between its marks, so its centre is a mean and needn't be a level. Weight in a distant band can pull a mark far out, and the centre too.", "The shares of the highest filled and the lowest empty state are means over any states that are degenerate with them. Those within 0.3 eV can differ, since a flatter band nearby can outweigh that state.", "The rest of the states lies in shells that aren't named, such as most elements' outer s, or in no orbital, as between the atoms. Most metals' empty p shells aren't projected on, so their neighbours' counts and shares take in part of that weight.", "These states are calculated without spin–orbit coupling, which would split Pb 6p and Se 4p.", "The remaining notes are on the crystal's structure and ground state.", "The gap in r²SCAN is typically 20 to 30% too narrow, by our tests.", "With spin–orbit coupling a gap in r²SCAN is usually too narrow, so it needn't be nearer the real one than the gap without."], "values": {"filled_shells": {"Pb 6s": {"electrons_per_atom": 1.9, "centre_eV": -7.23, "lower_mark_eV": -8.4, "upper_mark_eV": -2.1}, "Pb 6p": {"electrons_per_atom": 1.5, "centre_eV": null, "lower_mark_eV": null, "upper_mark_eV": -1.2}, "Si 3p": {"electrons_per_atom": 2.2, "centre_eV": null, "lower_mark_eV": null, "upper_mark_eV": -2.6}, "Se 4p": {"electrons_per_atom": 4.8, "centre_eV": -1.91, "lower_mark_eV": -4.7, "upper_mark_eV": -0.5}, "S 3p": {"electrons_per_atom": 4.9, "centre_eV": -2.41, "lower_mark_eV": -5.2, "upper_mark_eV": -0.9}}, "shares_within_0.3_eV_of_the_valence_band_top_percent": {"Se 4p": 66, "S 3p": 25, "Pb 6s": 5, "Pb 6p": 2, "Si 3p": 1, "the rest": 2}, "shares_within_0.3_eV_of_the_conduction_band_bottom_percent": {"Pb 6p": 69, "Si 3p": 6, "Se 4p": 4, "S 3p": 4, "the rest": 17}, "shares_of_the_highest_filled_state_percent": {"Se 4p": 58, "S 3p": 29, "Pb 6s": 11, "the rest": 1}, "shares_of_the_lowest_empty_state_percent": {"Pb 6p": 76, "Si 3p": 5, "S 3p": 2, "Se 4p": 2, "the rest": 14}}, "structure": {"cell": {"a": 10.319, "b": 6.629, "c": 6.603, "beta": 128.38}, "sites": [["Li", "4c", 0.2506, 0, 0.2668], ["Pb", "2a", 0, 0.474, 0], ["Si", "2b", 0, 0.0209, 0.5], ["Se", "4c", 0.16, 0.8164, 0.8514], ["S", "4c", 0.1504, 0.2028, 0.4545]], "relaxed_in": "r²SCAN", "starting_structure": "a calculated one from the Open Quantum Materials Database"}, "ground_state": {"method": "r²SCAN", "program": "our DFT code", "energy_above_hull_meV_per_atom": 21, "magnetic_order": "none"}, "notes_on_the_results": {"notes": ["Part of Pb 6p lies far down, among the s bands, which pull its lower mark down to −10.7 eV, and can pull its centre too, which comes out at −3.28 eV, so neither is given as a value.", "Part of Si 3p lies far down, among the s bands, which pull its lower mark down to −12.5 eV, and can pull its centre too, which comes out at −6.32 eV, so neither is given as a value."]}, "run_times": {"this_property": ["Our DFT code, r²SCAN single point with density of states (8 atoms, 6×6×6 k-mesh, 12×12×12 k-mesh for the density of states): 49 s on 16 vCPUs (Intel Xeon)."]}}